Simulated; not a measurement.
{"formula": "Sr2Rh3PdAs4", "space_group": "P-4m2", "property": "relaxed structure and formation energy", "method": {"name": "r²SCAN", "program": "dft", "known_error": "On compounds other than oxides and halides in our tests, it missed measured formation enthalpies by 0.06 eV per atom and volumes by 1.6% on average. Its competing phases and elements may have used any of our builds. Put on one zero, their energies agreed within 0.13 meV per atom in nine of ten, but about one magnetic run in fifty ended in another state."}, "notes": ["A learned potential took the relaxation's first steps, and DFT finished it. No distortion of lower symmetry was looked for, except any that an order of spins or orbitals brings, so the crystal may be unstable against one.", "The hull is built from a list of measured and predicted phases of these elements, in the same method. Most of those were relaxed by a learned potential and then loosely by DFT, which in a few left the potential's cell as it was.", "In our tests the cohesive energies of 22 transition metals missed by 0.4 eV per atom on average, and a compound carries its elements' errors in proportion.", "The states at the Fermi level are averaged over about 0.1 eV.", "A label such as Rh1 counts that element's sites, in the structure's order.", "Our list of phases has no other structure of this formula, so none was compared."], "values": {"formation_energy_eV_per_atom": -0.837, "energy_above_hull_meV_per_atom": 47, "cohesive_energy_eV_per_atom": 4.39, "band_gap_eV": 0.0, "states_at_fermi_level_per_eV_per_atom": 0.57, "unenhanced_sommerfeld_coefficient_mJ_per_K2_per_mol_of_atoms": 1.35, "density_g_per_cm3": 7.74, "volume_Å3_per_atom": 19.08, "magnetic_order": "none", "dimensions_of_bonding": 3, "is_polar": false, "nearest_neighbours_Å": {"Rh–As": 2.47, "Pd–As": 2.56, "Sr–As": 3.26}, "neighbours": {"Sr": "8 As (4 at 3.26 and 4 at 3.35 Å), 6 Rh (2 at 3.34 and 4 at 3.37 Å) and 2 Pd at 3.34 Å [1 more As at 3.80 Å]", "Rh1": "4 As at 2.56 Å and 4 Pd at 3.12 Å [RhAs₄ tetrahedron, angles 105 to 119°]", "Rh2": "5 As (4 at 2.47 and 1 at 2.49 Å) [distorted RhAs₅ square pyramid]", "Pd": "4 As at 2.56 Å and 4 Rh at 3.12 Å [PdAs₄ tetrahedron, angles 105 to 119°]", "As1 and As2": "4 Rh at 2.47 Å and 4 Sr at 3.26 Å", "As3": "3 Rh (1 at 2.49 and 2 at 2.56 Å), 2 Pd at 2.56 Å and 4 Sr at 3.35 Å"}, "shortest_distances_of_other_pairs_Å": {"Rh–Rh": 3.84}, "lowest_mixture_of_other_formulas": [{"formula": "SrRh2As2", "space_group": "I4/mmm", "share_of_atoms": 0.542, "formation_energy_eV_per_atom": -0.89, "structure_is_from": "the Materials Project"}, {"formula": "Sr3Pd4As4", "space_group": "Pmmm", "share_of_atoms": 0.275, "formation_energy_eV_per_atom": -0.991, "structure_is_from": "OQMD"}, {"formula": "SrRh4As3", "space_group": "P4/mmm", "share_of_atoms": 0.133, "formation_energy_eV_per_atom": -0.758, "structure_is_from": "Alexandria"}, {"formula": "RhAs2", "space_group": "P2_1/c", "share_of_atoms": 0.05, "formation_energy_eV_per_atom": -0.568, "structure_is_from": "the Materials Project"}], "energy_above_that_mixture_meV_per_atom": 47}, "structure": {"cell": {"a": 4.411, "c": 9.808}, "sites": [["Sr", "2g", 0, 0.5, 0.2557], ["Rh", "1a", 0, 0, 0], ["Rh", "2g", 0, 0.5, 0.6143], ["Pd", "1b", 0.5, 0.5, 0], ["As", "1c", 0.5, 0.5, 0.5], ["As", "1d", 0, 0, 0.5], ["As", "2g", 0, 0.5, 0.8683]], "relaxed_in": "r²SCAN", "before_relaxation": {"source": "a calculated one from the Alexandria database", "space_group": "P-4m2", "cell": {"a": 4.413, "c": 10.015}, "sites": [["Sr", "2g", 0, 0.5, 0.2557], ["Rh", "1a", 0, 0, 0], ["Rh", "2g", 0, 0.5, 0.6191], ["Pd", "1b", 0.5, 0.5, 0], ["As", "1c", 0.5, 0.5, 0.5], ["As", "1d", 0, 0, 0.5], ["As", "2g", 0, 0.5, 0.8681]]}}, "notes_on_the_results": {"notes": ["Through its 8 As, Sr shares faces with 4 Sr and 5 Rh, edges with 4 Sr, 2 Rh and 2 Pd, and corners with 4 Sr, 8 Rh and 4 Pd. Through its 4 As, Rh1 shares edges with 4 Sr and 4 Pd, and corners with 8 Sr and 8 Rh (Rh–As–Rh 119 to 120°). Through its 5 As, Rh2 shares faces with 5 Sr, edges with 4 Rh, and corners with 4 Sr, 6 Rh (Rh–As–Rh 120 to 126°) and 2 Pd. Through its 4 As, Pd shares edges with 4 Sr and 4 Rh, and corners with 8 Sr, 4 Rh and 4 Pd (Pd–As–Pd 119°).", "The formation energy is relative to fcc Sr (ferromagnetic in r²SCAN, unlike the real metal; the moments lower that metal by about 8 meV per Sr atom), fcc Rh, fcc Pd (ferromagnetic in r²SCAN, unlike the real metal; the moments lower that metal by about 10 meV per Pd atom) and black As (not its usual form).", "No lower state came from starting with parallel or opposed spins. The first, coarse run had moments, which died in the relaxation."]}, "run_times": {"relaxation_and_ground_state": ["The learned potential PET-MAD, first guess at the structure, which DFT may not use (10 atoms): 10 s on 4 vCPUs (AMD EPYC).", "r²SCAN single point, 9 runs (10 atoms): from 12 s (196 k-points, light settings) to 28 s (192 k-points, spin-polarised, light settings) on 4 vCPUs (AMD EPYC), summing to 2.9 min.", "r²SCAN single point, 3 runs (20 atoms, spin-polarised, light settings): from 20 s (100 k-points) to 32 s (128 k-points) on 16 vCPUs (AMD EPYC), summing to 73 s.", "r²SCAN relaxation, 3 runs (10 atoms): from 16 s (486 k-points, 4 steps) to 24 s (196 k-points, spin-polarised, 5 steps) on 16 vCPUs (AMD EPYC), summing to 62 s.", "r²SCAN single point with band energies (10 atoms, 256 k-points, bands at 126 k-points): 17 s on 16 vCPUs (AMD EPYC).", "Together these used 53 vCPU-minutes."]}}